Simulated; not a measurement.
{"formula": "CrTeSe", "space_group": "P2_1/m", "property": "electric field gradients and quadrupole couplings", "method": {"name": "r²SCAN+rVV10", "program": "dft", "known_error": "In our tests on 74 crystals, none a known magnet or with a U, 83 quadrupole couplings lay typically 10% from the measured ones, but small ones can be far off, and in four salts with nearly degenerate d orbitals Fe's Mössbauer splittings were mostly 1.6 to 3 times too large."}, "notes": ["The gradients are for atoms at rest. Vzz is the tensor's principal value of largest size. A coupling is the size of eQVzz/h, for the isotope's tabulated quadrupole moment Q (Stone, IAEA, INDC(NDS)-0833, 2021).", "Spin–orbit coupling is left out, which can move the gradients at and beside Te. In our tests it moved some heavy elements' by next to nothing, and Bi's in Bi₂Se₃ by over half.", "The gradients are those of the magnetic state, whose order, uneven filling of the orbitals or slight distortion can give a site a gradient or an asymmetry that the structure's symmetry forbids. Where it makes a site's atoms differ, the largest is given. An NQR line leaves out the hyperfine field of that order, which would split it.", "The remaining notes are on the crystal's structure and ground state.", "Without a U, r²SCAN+rVV10 can turn an insulating sulfide or selenide with moments into a metal, as r²SCAN did GaV₄S₈ in our tests, though most such metals had no gap in HSE06 either.", "r²SCAN+rVV10 can give a metal moments that are too large, or that the real one lacks, and can choose the wrong order.", "r²SCAN's large moments on Cr made several metals' volumes over 5% too large in our tests."], "caution": "Some of these results are doubtful; see the notes after them.", "structure": {"cell": {"a": 6.482, "b": 3.641, "c": 5.901, "beta": 89.52}, "sites": [["Cr", "2e", 0.2184, 0.25, 0.0087], ["Te", "2e", 0.5717, 0.25, 0.2497], ["Se", "2e", 0.9201, 0.25, 0.7508]], "relaxed_in": "r²SCAN+rVV10", "starting_structure": "a calculated one from the Alexandria database"}, "values": {"sites": {"Cr": {"Vzz_1e21_V_per_m2": -0.4, "asymmetry": 0.23, "Vzz_axis": "at 24° to its shortest bond (to Se)", "isotope": "53Cr", "quadrupole_coupling_size_MHz": 1.43, "highest_NQR_line_MHz": 0.723}, "Te": {"Vzz_1e21_V_per_m2": -12.7, "asymmetry": 0.51}, "Se": {"Vzz_1e21_V_per_m2": -5.65, "asymmetry": 0.65}}}, "ground_state": {"method": "r²SCAN+rVV10", "program": "dft", "energy_above_hull_meV_per_atom": 68, "magnetic_order": "ferromagnetic"}, "notes_on_the_results": {"notes": ["At Cr, a coarser mesh of k-points changes the gradient by 6%.", "By Löwdin's projections, Cr's d orbitals hold 4.89 electrons, and dxy + dx²−y² − (dxz + dyz)/2 − dz² is +0.03, with z along the axis of Vzz. These counts move charge from anions to cations, so they compare only between sites with like neighbours, and to about 0.03 electron. A positive imbalance makes Vzz more positive, but uneven p orbitals, which aren't counted, often outweigh it.", "At Te and Se, a coarser mesh of k-points may change the gradient by up to a quarter, or by 0.04 × 10²¹ V/m² where it is small.", "The remaining notes are on the crystal's structure and ground state.", "The crystal's relaxation moved far from the starting structure."]}, "run_times": {"this_property": ["r²SCAN+rVV10 single point with electric field gradients, 2 runs (6 atoms, spin-polarised): 36 s (1,320 k-points) and 97 s (2,772 k-points) on 16 vCPUs (AMD EPYC).", "r²SCAN+rVV10 single point (6 atoms, 648 k-points, spin-polarised): 38 s on 16 vCPUs (AMD EPYC).", "Together these used 46 vCPU-minutes."]}}